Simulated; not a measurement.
{"formula": "Fr3Hg2Cl7", "space_group": "I4/mmm", "property": "refractive index and optical absorption", "method": {"name": "r²SCAN+rVV10 by independent particles, moved to HSE06's gap, without excitons, local fields, phonons or spin–orbit coupling", "program": "dft", "known_error": "In our tests on 54 crystals with direct gaps over 1.2 eV, it missed the refractive index measured below the gap by 3% on average, while Abbe numbers were about a quarter too high, and absorption near the edge was often only half the measured."}, "notes": ["The onsets share the error of HSE06's gap. In our tests on 150 semiconductors to which it gave 1 to 4 eV, HSE06 missed the measured gap by 0.3 eV on average, and was up to about 1 eV too narrow in ionic ones.", "The remaining notes are on the crystal's structure and ground state.", "Nearly all the compounds of Fr from which the hull is built are copies of like elements' compounds, so a missing competing phase is likelier than usual."], "caution": "Some of these results are doubtful; see the notes after them.", "structure": {"cell": {"a": 5.339, "c": 27.52}, "sites": [["Fr", "2a", 0, 0, 0], ["Fr", "4e", 0, 0, 0.1806], ["Hg", "4e", 0, 0, 0.4029], ["Cl", "2b", 0, 0, 0.5], ["Cl", "4e", 0, 0, 0.3084], ["Cl", "8g", 0, 0.5, 0.0932]], "relaxed_in": "r²SCAN+rVV10", "starting_structure": "a guess, made by putting other elements into another crystal's structure, with its cell estimated from like compounds, by learned potentials and a fit to DFT's volumes"}, "values": {"refractive_index_at_long_wavelengths": 1.9, "electronic_permittivity": 3.6, "refractive_index_at_589_nm": 1.98, "birefringence_at_long_wavelengths": 0.0, "birefringence_at_589_nm": 0.007, "abbe_number": null, "onset_of_direct_absorption_at_1_per_μm_eV": 2.81, "onset_above_band_gap_eV": 1.26, "onset_of_direct_absorption_at_10_per_μm_eV": 4.34, "direct_absorption_at_589_nm_per_μm": 0, "efficiency_of_an_ideal_solar_cell_0.5_μm_thick_by_direct_absorption_percent": 3.3}, "ground_state": {"method": "r²SCAN+rVV10", "program": "dft", "energy_above_hull_meV_per_atom": 1, "magnetic_order": "none"}, "notes_on_the_results": {"notes": ["Every transition is moved up by 0.76 eV, which makes the least direct gap 2.80 eV, as in HSE06. The band gap in HSE06 is 1.55 eV, and without phonons nothing is absorbed between the two.", "The transition across r²SCAN+rVV10's least direct gap, at Γ, is allowed: its Kane energy 2|p|²/m is 1.13 eV, as a mean over polarisations (1.7 across c and 0.00 along c). That is summed over the 2 transitions within about 0.03 eV of the lowest. Another strong transition lies only 0.07 eV higher, and isn't counted.", "The polarisations' onsets lie close together: their spread, from where one reaches 1 per μm to where all do, is 0.06 eV.", "Up to 10 eV, the mean ε₂, smoothed by 0.1 eV, has peaks of 0.98 at 3.2 eV, 3.1 at 4.6 eV and 1.4 at 6.9 eV.", "The mean index rises by 0.0963 from 656 to 486 nm, for an Abbe number of 10.2, which doesn't count, since with phonons the crystal would absorb some of that light across its indirect gap.", "Sunlight (AM1.5G) offers 27.3 mA/cm² above the band gap of 1.55 eV, of which a film 500 nm thick on a mirror, with no reflection at its front, absorbs 3.0 by direct transitions. With only the radiative loss of a perfect absorber with that gap, a film's efficiency would be 3.3%. With so indirect a gap a real film also absorbs with a phonon's help, as silicon does, and could be far more efficient.", "Spin–orbit coupling, which is left out, narrows the least direct gap by 0.16 eV, and may move the onsets by as much.", "The remaining notes are on the crystal's structure and ground state.", "At its size, the gap in r²SCAN+rVV10 is typically 20 to 40% too narrow, by our tests, and can be under half the real one."]}, "run_times": {"this_property": ["HSE06 single point with band energies (12 atoms, 49 k-points, bands at 4 k-points): 36 s on 32 vCPUs (Intel Xeon).", "r²SCAN+rVV10 single point with independent-particle optics, 2 runs (12 atoms, 100 k-points): 62 s (1 k-point for the optics, 24 empty bands) and 13 min (68 empty bands, k·p interpolation between the k-points) on 4 vCPUs (Intel Xeon).", "Together these used 75 vCPU-minutes."]}}